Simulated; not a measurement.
{"formula": "YRh4B", "space_group": "P6/mmm", "property": "Bader charges", "method": {"name": "r²SCAN, with Bader's analysis of the density", "program": "our DFT code", "known_error": "In our tests on over 100 crystals, our DFT code's and VASP's mean charges of an element differed by 0.01 e in the median, and by about 0.3 e at most, in perchlorates, where our DFT code's match a calculation with all the electrons."}, "notes": ["A Bader charge is not an oxidation state: in a salt it's usually smaller, and in an alloy it also counts how the atoms share the space.", "Our own script averages the atoms' charges, and gives any maximum of the density on a bond between two like atoms of a non-metal or metalloid to those atoms.", "Electrons between the atoms, as in an electride, count as an atom's unless the density has a maximum there."], "structure": {"cell": {"a": 5.306, "c": 7.38}, "sites": [["Y", "1a", 0, 0, 0], ["Y", "1b", 0, 0, 0.5], ["Rh", "2c", "1/3", "2/3", 0], ["Rh", "6i", 0.5, 0, 0.2963], ["B", "2d", "1/3", "2/3", 0.5]], "relaxed_in": "r²SCAN", "starting_structure": "a calculated one from the Alexandria database"}, "values": {"mean_charges_e": {"Y": 1.83, "Rh": -0.46, "B": 0.02}, "mean_basin_volumes_Å3": {"Y": 14.6, "Rh": 17.1, "B": 7.0}}, "ground_state": {"method": "r²SCAN", "program": "our DFT code", "energy_above_hull_meV_per_atom": 119, "magnetic_order": "none"}, "run_times": {"this_property": ["Our DFT code, r²SCAN single point with Bader charges (12 atoms, 700 k-points): 43 s on 4 vCPUs (Intel Xeon)."]}}